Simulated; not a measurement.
{"formula": "YMnRhGe2", "space_group": "I-4m2", "property": "magnetic moments under pressure", "method": {"name": "r²SCAN, from cells of slightly less and more volume with the shape and atoms relaxed, at 0 K", "program": "dft", "known_error": "In our tests of r²SCAN on three strongly magnetic metals, the net moment's fall with pressure was within 12% of the measured one in two of them, but three times too small in YFe₂, and in 29 crystals whose d ln m/d ln V was 1 or more, another meta-GGA found no magnetic order in half, and typically differed by a factor of two in the rest."}, "notes": ["The remaining notes are on the crystal's structure and ground state.", "r²SCAN can give a metal moments that are too large, or that the real one lacks, and can choose the wrong order."], "caution": "The crystal's structure or ground state is in some doubt; see the notes after the results.", "structure": {"cell": {"a": 4.027, "c": 10.811}, "sites": [["Y", "2a", 0, 0, 0], ["Mn", "2c", 0, 0.5, 0.25], ["Rh", "2d", 0, 0.5, 0.75], ["Ge", "4e", 0, 0, 0.3854]], "relaxed_in": "r²SCAN", "starting_structure": "a calculated one from the Alexandria database"}, "values": {"log_moment_slope_with_log_volume": 0.61, "hydrostatic_bulk_modulus_GPa": 120}, "ground_state": {"method": "r²SCAN", "program": "dft", "energy_above_hull_meV_per_atom": 0, "magnetic_order": "antiferromagnetic"}, "notes_on_the_results": {"notes": ["With 2% less and more volume (steps of 0.02 in ln V), and the shape and atoms relaxed, in the same magnetic order, the pressure changes by +2.52 and −2.30 GPa, which is a bulk modulus of 120 GPa. Each 1% of volume changes a by 0.35% and c by 0.31%.", "The integral of the spin density's size, which is 0.86 μB per atom, changes by −1.25% when squeezed and by +1.20% when stretched, so d ln m/d ln V is 0.61.", "The remaining notes are on the crystal's structure and ground state.", "In its magnetic order, a distortion shifts atoms by up to 0.01 Å, which is averaged out in the structure that is given."]}, "run_times": {"this_property": ["r²SCAN relaxation in a fixed cell, 7 runs (10 atoms, 540 k-points, spin-polarised): from 30 s (1 step) to 52 s (4 steps) on 16 vCPUs (AMD EPYC), summing to 4.9 min."]}}